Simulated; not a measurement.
{"material": "amorphous Ga₁O₁.₂₉N₀.₁₄ on monolayer MoTe₂", "family": "amorphous insulators on monolayer channels", "design": {"channel": "MoTe2", "host": "Ga", "guest": null, "share": 0.5, "nitrogen": 0.1}, "what": "one periodic stack of amorphous Ga₁O₁.₂₉N₀.₁₄ and monolayer MoTe₂, with two interfaces", "formula": "Ga70Mo12H8N10O94Te24", "method": "A stack is periodic, with one perfect trigonal prismatic sheet of 12 formula units between the two faces of a film of the insulator. The film was melted and quenched alone by the learned potential PET-MAD, with every mass set to 25 u, and four hydrogens on each face, which extra anions balance (two H₂O in an oxide). Restraints kept it within 21 Å, the anions apart, and each hydrogen on an anion near its face. That potential, with D3's dispersion, laid the sheet on the film and set the stack's height. Then r²SCAN+rVV10 relaxed its atoms for up to about eight steps at Γ, and r²SCAN at one other k-point lined up the sheet and the film's middle by the potentials at their atoms. The insulator's edges are medians over 6 cells of the glass alone, which PET-MAD quenched and r²SCAN relaxed. They are from PBE0 with 1/ε∞ of exact exchange, in one snapshot of PET-MAD's zero-point and 300 K vibrations. The sheet is cut from the 2H crystal, as r²SCAN+rVV10 relaxes that. Its edges are the free sheet's in HSE06, each moved as spin–orbit coupling moves r²SCAN's. The code is our DFT code, but for the crystal, the spin–orbit shifts and the glass's ε∞, which are VASP's.", "check_against_measurements": {"summary": "This method failed its check, against 20 barriers for holes by photoemission on MoS₂ and WS₂ of one or more layers. A change of insulator was 1.31 eV off (root mean square), where 0.5 was allowed and predicting no change gives 1.28. The values were 1.0 eV off, and the worst, one each of TiO₂ and ZnO, 2.5 eV. Three changes of channel on silica were 0.95 eV off, against 0.57. Six conduction edges by internal photoemission were from 0.4 eV too low to 1.4 eV too high. These figures are from before hydrogen was tethered to the anions in the melt. The channel's gap, which the barrier for electrons subtracts, is unchecked, as are the density, the permittivity and the bonds.", "properties": {}}, "caveats": ["The barriers rest on the dipoles of the film's faces, which the potential and the assumed amount of hydrogen set, and the standard errors leave that out. The potential feels no long-range field, and nothing keeps a film unpolarised. So a stack's barriers are for the film's middle, between faces whose own can differ by 2 eV. An insulator that is grown on a sheet may meet it quite differently, and its screening of the sheet's gap isn't included.", "A stack has a gap if r²SCAN gives it over 0.3 eV at its one k-point. The others are averaged in, and the mean is unsound if they are the majority.", "By our own rule, a cell is partly crystallised if its cations' strongest Bragg peak is over half a perfect crystal's. Glassy ones have 0.15 to 0.4 of it, and some lie between.", "The hybrid's gaps of these glasses can miss those of real films by about 2 eV either way. Silica's is 9.9 eV against a measured 8.9 (Afanas'ev and Stesmans, 2000).", "The quick quench leaves defects in some films, such as molecules of water, or silicon with under four anions."], "this_stack": {"electron_barrier_ev": -0.178, "hole_barrier_ev": 3.09, "r2scan_gap_at_one_k_point_ev": 1.414}, "mean_of_all_stacks": {"electron_barrier_ev": -0.488, "hole_barrier_ev": 3.404, "percent_with_a_gap": 93.75}, "partly_crystallised": false, "strongest_bragg_peak_of_the_cations": 0.202, "closest_pair_across_without_hydrogen": {"atoms": "Te–O", "angstrom": 2.97}, "hydrogens_on_no_anion": 0, "oxygens_with_two_or_more_hydrogens": 0, "quench_ps": 15.6, "structure_from_learned_potential": {"lattice_angstrom": [[12.271, 0.0, 0.0], [-6.135, 10.627, 0.0], [0.0, 0.0, 25.569]], "sites_fractional": [["Mo", 0.153, 0.6553, 0.0603], ["Te", 0.8214, 0.3242, 0.9915], ["Te", 0.8193, 0.32, 0.1312], ["Mo", 0.3198, 0.9882, 0.0601], ["Te", 0.9851, 0.6547, 0.9904], ["Te", 0.988, 0.6563, 0.1318], ["Mo", 0.1538, 0.1557, 0.0599], ["Te", 0.8178, 0.819, 0.9904], ["Te", 0.8192, 0.8225, 0.1309], ["Mo", 0.3206, 0.4872, 0.0595], ["Te", 0.9867, 0.1552, 0.9897], ["Te", 0.9862, 0.1542, 0.1302], ["Mo", 0.4867, 0.8212, 0.0595], ["Te", 0.1527, 0.4873, 0.9901], ["Te", 0.1546, 0.4884, 0.1302], ["Mo", 0.486, 0.3213, 0.0602], ["Te", 0.1525, 0.9867, 0.9908], ["Te", 0.1535, 0.9888, 0.1306], ["Mo", 0.653, 0.6541, 0.0611], ["Te", 0.3204, 0.3209, 0.9889], ["Te", 0.32, 0.3218, 0.1305], ["Mo", 0.82, 0.9881, 0.0595], ["Te", 0.4884, 0.6545, 0.9899], ["Te", 0.4854, 0.6536, 0.1299], ["Mo", 0.6534, 0.1555, 0.0598], ["Te", 0.3194, 0.8216, 0.9898], ["Te", 0.3207, 0.8219, 0.1297], ["Mo", 0.821, 0.4892, 0.0619], ["Te", 0.4861, 0.1544, 0.9896], ["Te", 0.4861, 0.1546, 0.1297], ["Mo", 0.9854, 0.821, 0.0609], ["Te", 0.6553, 0.4894, 0.9912], ["Te", 0.6521, 0.4868, 0.1314], ["Mo", 0.9867, 0.3214, 0.0607], ["Te", 0.654, 0.9889, 0.9891], ["Te", 0.6532, 0.9886, 0.1291], ["Ga", 0.9151, 0.0083, 0.3918], ["Ga", 0.8922, 0.9741, 0.842], ["O", 0.6651, 0.6161, 0.6611], ["O", 0.2834, 0.2899, 0.3213], ["Ga", 0.2071, 0.6434, 0.8141], ["Ga", 0.5828, 0.1523, 0.4877], ["Ga", 0.4073, 0.1975, 0.7223], ["Ga", 0.5258, 0.2777, 0.2766], ["O", 0.9712, 0.1404, 0.345], ["Ga", 0.5627, 0.8751, 0.6698], ["N", 0.6941, 0.1311, 0.4404], ["O", 0.6917, 0.8608, 0.7102], ["Ga", 0.0711, 0.4046, 0.7507], ["O", 0.3953, 0.0472, 0.751], ["Ga", 0.6555, 0.2029, 0.3783], ["O", 0.1056, 0.5714, 0.3467], ["O", 0.2149, 0.1083, 0.4009], ["Ga", 0.4169, 0.5064, 0.4226], ["O", 0.7359, 0.9393, 0.3799], ["O", 0.1421, 0.3505, 0.4954], ["Ga", 0.019, 0.6122, 0.4801], ["Ga", 0.1181, 0.2228, 0.3052], ["Ga", 0.6551, 0.1163, 0.2796], ["O", 0.3548, 0.5675, 0.6989], ["Ga", 0.8675, 0.202, 0.4602], ["O", 0.6228, 0.8809, 0.4995], ["Ga", 0.167, 0.2044, 0.7698], ["O", 0.1003, 0.6837, 0.5453], ["N", 0.0416, 0.769, 0.2992], ["O", 0.4949, 0.3928, 0.2477], ["Ga", 0.4733, 0.3747, 0.8177], ["Ga", 0.3144, 0.4165, 0.5428], ["O", 0.9542, 0.743, 0.5036], ["N", 0.4257, 0.3534, 0.6919], ["O", 0.7026, 0.2066, 0.5886], ["O", 0.8649, 0.8761, 0.7812], ["O", 0.813, 0.8301, 0.4674], ["Ga", 0.3701, 0.8911, 0.4871], ["O", 0.0963, 0.5742, 0.7536], ["O", 0.9762, 0.3156, 0.8109], ["O", 0.5602, 0.7223, 0.8202], ["O", 0.4852, 0.8121, 0.2206], ["N", 0.2264, 0.5016, 0.5774], ["Ga", 0.1741, 0.1414, 0.5631], ["O", 0.7494, 0.9866, 0.8345], ["N", 0.6189, 0.3137, 0.5077], ["Ga", 0.0607, 0.189, 0.6569], ["O", 0.9295, 0.6581, 0.7524], ["Ga", 0.9259, 0.764, 0.8027], ["Ga", 0.3973, 0.2924, 0.6201], ["O", 0.4988, 0.0126, 0.5291], ["O", 0.8773, 0.7537, 0.6027], ["O", 0.8719, 0.9067, 0.2879], ["O", 0.5301, 0.2824, 0.7768], ["O", 0.8442, 0.1092, 0.7473], ["O", 0.4181, 0.3546, 0.435], ["O", 0.8635, 0.9916, 0.5663], ["O", 0.3204, 0.3454, 0.7894], ["Ga", 0.5646, 0.6248, 0.6095], ["O", 0.0956, 0.233, 0.5868], ["O", 0.6995, 0.3634, 0.3899], ["O", 0.6476, 0.1368, 0.8005], ["Ga", 0.8098, 0.1602, 0.8162], ["O", 0.5174, 0.8886, 0.7437], ["O", 0.0707, 0.9911, 0.5306], ["Ga", 0.9216, 0.9743, 0.5033], ["O", 0.5592, 0.3244, 0.8715], ["O", 0.2874, 0.1364, 0.8638], ["Ga", 0.7954, 0.646, 0.5356], ["O", 0.2524, 0.8792, 0.3756], ["Ga", 0.4467, 0.2707, 0.4909], ["Ga", 0.9299, 0.8116, 0.3247], ["Ga", 0.3197, 0.4132, 0.7181], ["Ga", 0.2411, 0.9104, 0.7734], ["O", 0.4255, 0.1216, 0.4519], ["O", 0.9664, 0.6093, 0.6561], ["Ga", 0.2577, 0.9988, 0.4238], ["O", 0.4869, 0.5085, 0.865], ["Ga", 0.0738, 0.6897, 0.7117], ["Ga", 0.7995, 0.1117, 0.5848], ["O", 0.0904, 0.3612, 0.3035], ["Ga", 0.8962, 0.9047, 0.6147], ["O", 0.6052, 0.209, 0.2432], ["Ga", 0.592, 0.4784, 0.7082], ["O", 0.8989, 0.1786, 0.6443], ["Ga", 0.5209, 0.8861, 0.5667], ["O", 0.7817, 0.2289, 0.3263], ["Ga", 0.9441, 0.2842, 0.3427], ["Ga", 0.6412, 0.7431, 0.4861], ["O", 0.0602, 0.5623, 0.8647], ["O", 0.1568, 0.5821, 0.4658], ["O", 0.342, 0.5427, 0.2764], ["O", 0.787, 0.2585, 0.873], ["O", 0.4554, 0.8855, 0.4272], ["O", 0.0973, 0.8858, 0.8148], ["O", 0.2474, 0.5184, 0.8006], ["Ga", 0.133, 0.4323, 0.4371], ["O", 0.3651, 0.7427, 0.3281], ["O", 0.4939, 0.5054, 0.353], ["O", 0.3301, 0.6626, 0.88], ["O", 0.7298, 0.4588, 0.6929], ["Ga", 0.2755, 0.607, 0.5172], ["Ga", 0.8805, 0.7342, 0.4307], ["O", 0.3858, 0.5471, 0.4919], ["O", 0.2093, 0.6793, 0.6451], ["Ga", 0.6312, 0.6615, 0.3603], ["N", 0.1335, 0.3005, 0.7171], ["Ga", 0.6449, 0.6324, 0.8323], ["Ga", 0.0598, 0.5865, 0.6042], ["O", 0.6665, 0.962, 0.6091], ["Ga", 0.8084, 0.5965, 0.643], ["Ga", 0.7869, 0.3724, 0.5558], ["Ga", 0.7256, 0.429, 0.4539], ["Ga", 0.8614, 0.9701, 0.7238], ["Ga", 0.5407, 0.0472, 0.748], ["O", 0.2636, 0.4768, 0.3906], ["O", 0.789, 0.6892, 0.3622], ["O", 0.9733, 0.9486, 0.8951], ["O", 0.6101, 0.7482, 0.3042], ["O", 0.8879, 0.2226, 0.5304], ["Ga", 0.1227, 0.0194, 0.8589], ["Ga", 0.3578, 0.2435, 0.3768], ["O", 0.8032, 0.6898, 0.8524], ["Ga", 0.1056, 0.847, 0.5405], ["O", 0.5509, 0.0422, 0.3401], ["O", 0.223, 0.8951, 0.483], ["Ga", 0.8489, 0.4783, 0.7406], ["O", 0.1828, 0.9138, 0.6038], ["Ga", 0.2219, 0.5329, 0.3276], ["Ga", 0.1468, 0.9956, 0.676], ["Ga", 0.5539, 0.1133, 0.6286], ["O", 0.0566, 0.1096, 0.8201], ["Ga", 0.9201, 0.4067, 0.8491], ["O", 0.3687, 0.773, 0.532], ["Ga", 0.8175, 0.2074, 0.6972], ["O", 0.2814, 0.8105, 0.8105], ["Ga", 0.6337, 0.8639, 0.7803], ["Ga", 0.3925, 0.578, 0.839], ["Ga", 0.4095, 0.4389, 0.2916], ["O", 0.4699, 0.2164, 0.3404], ["O", 0.9989, 0.6774, 0.416], ["O", 0.804, 0.4299, 0.8088], ["O", 0.9592, 0.4217, 0.5852], ["O", 0.2147, 0.1472, 0.6352], ["O", 0.5934, 0.523, 0.7765], ["O", 0.4375, 0.4662, 0.5977], ["Ga", 0.1022, 0.7163, 0.3559], ["O", 0.4906, 0.727, 0.6204], ["Ga", 0.0554, 0.351, 0.5574], ["O", 0.0702, 0.1085, 0.252], ["O", 0.225, 0.1059, 0.7368], ["N", 0.1787, 0.8641, 0.7037], ["O", 0.5629, 0.6732, 0.4237], ["O", 0.7411, 0.5857, 0.4649], ["O", 0.8738, 0.4537, 0.4898], ["O", 0.9293, 0.0879, 0.4545], ["O", 0.9765, 0.8998, 0.3895], ["O", 0.7741, 0.5133, 0.579], ["Ga", 0.3114, 0.6014, 0.6366], ["O", 0.4577, 0.1841, 0.6468], ["N", 0.9856, 0.0018, 0.6727], ["Ga", 0.7292, 0.9187, 0.3064], ["O", 0.6587, 0.6762, 0.5479], ["O", 0.7034, 0.0078, 0.2574], ["N", 0.3365, 0.2652, 0.5444], ["Ga", 0.6524, 0.2813, 0.8254], ["O", 0.6462, 0.1375, 0.6924], ["O", 0.97, 0.3282, 0.4131], ["Ga", 0.4044, 0.8921, 0.3588], ["Ga", 0.279, 0.8623, 0.6434], ["Ga", 0.4543, 0.717, 0.2778], ["O", 0.9102, 0.3719, 0.7172], ["Ga", 0.6299, 0.9535, 0.4339], ["N", 0.4525, 0.9308, 0.6341], ["H", 0.944, 0.9833, 0.2711], ["H", 0.9995, 0.6971, 0.2731], ["H", 0.5668, 0.8873, 0.2271], ["H", 0.1366, 0.0968, 0.2381], ["H", 0.3394, 0.112, 0.883], ["H", 0.5994, 0.3793, 0.9012], ["H", 0.389, 0.7513, 0.8841], ["H", 0.0981, 0.5633, 0.8982]]}, "structure_after_r2scan": {"lattice_angstrom": [[12.271, 0.0, 0.0], [-6.135, 10.627, 0.0], [0.0, 0.0, 25.569]], "sites_fractional": [["Mo", 0.1221, 0.6889, 0.0597], ["Te", 0.7884, 0.342, 0.9871], ["Te", 0.7896, 0.3386, 0.1335], ["Mo", 0.3055, 0.0033, 0.0605], ["Te", 0.9543, 0.6728, 0.9865], ["Te", 0.9564, 0.6739, 0.1334], ["Mo", 0.1211, 0.1874, 0.0587], ["Te", 0.7869, 0.8366, 0.9864], ["Te", 0.7873, 0.8388, 0.1331], ["Mo", 0.3026, 0.502, 0.0578], ["Te", 0.9531, 0.1703, 0.9854], ["Te", 0.9539, 0.1712, 0.1322], ["Mo", 0.4391, 0.8219, 0.0595], ["Te", 0.12, 0.5049, 0.9955], ["Te", 0.1213, 0.5041, 0.123], ["Mo", 0.4373, 0.3214, 0.0593], ["Te", 0.1244, 0.0044, 0.9965], ["Te", 0.1229, 0.0061, 0.1236], ["Mo", 0.6226, 0.6849, 0.0599], ["Te", 0.2876, 0.3362, 0.9846], ["Te", 0.2866, 0.3377, 0.1324], ["Mo", 0.8024, 0.0044, 0.059], ["Te", 0.4585, 0.672, 0.9869], ["Te", 0.4522, 0.6663, 0.1311], ["Mo", 0.6222, 0.1894, 0.0599], ["Te", 0.2886, 0.8379, 0.9861], ["Te", 0.2897, 0.8366, 0.134], ["Mo", 0.8054, 0.5065, 0.0607], ["Te", 0.454, 0.1693, 0.9873], ["Te", 0.4545, 0.1724, 0.1332], ["Mo", 0.9392, 0.8237, 0.0597], ["Te", 0.6225, 0.5033, 0.9959], ["Te", 0.6211, 0.5032, 0.1247], ["Mo", 0.938, 0.3218, 0.0589], ["Te", 0.6208, 0.006, 0.9948], ["Te", 0.6209, 0.0063, 0.1231], ["Ga", 0.9261, 0.0066, 0.3916], ["Ga", 0.8948, 0.9691, 0.8426], ["O", 0.6712, 0.6101, 0.6618], ["O", 0.2904, 0.2886, 0.3215], ["Ga", 0.2037, 0.6412, 0.8154], ["Ga", 0.5908, 0.1488, 0.4875], ["Ga", 0.4133, 0.1942, 0.723], ["Ga", 0.5307, 0.2708, 0.2764], ["O", 0.982, 0.1395, 0.3456], ["Ga", 0.5697, 0.8736, 0.6695], ["N", 0.7027, 0.127, 0.4409], ["O", 0.6979, 0.8593, 0.7095], ["Ga", 0.08, 0.4021, 0.7537], ["O", 0.4013, 0.0433, 0.7482], ["Ga", 0.6658, 0.1973, 0.3783], ["O", 0.1154, 0.5677, 0.35], ["O", 0.2217, 0.1056, 0.4017], ["Ga", 0.426, 0.5042, 0.4227], ["O", 0.746, 0.938, 0.3799], ["O", 0.1494, 0.3468, 0.4952], ["Ga", 0.0266, 0.6067, 0.4806], ["Ga", 0.126, 0.222, 0.3038], ["Ga", 0.664, 0.1115, 0.2788], ["O", 0.358, 0.5597, 0.6989], ["Ga", 0.8759, 0.1976, 0.4603], ["O", 0.6304, 0.8778, 0.4997], ["Ga", 0.1704, 0.1988, 0.7718], ["O", 0.1066, 0.6793, 0.5453], ["N", 0.0508, 0.7645, 0.3011], ["O", 0.5022, 0.3878, 0.2484], ["Ga", 0.478, 0.3729, 0.8179], ["Ga", 0.325, 0.4143, 0.5434], ["O", 0.9607, 0.741, 0.5048], ["N", 0.4319, 0.348, 0.692], ["O", 0.711, 0.2033, 0.5878], ["O", 0.8667, 0.8731, 0.781], ["O", 0.8195, 0.8262, 0.4683], ["Ga", 0.3779, 0.8883, 0.4867], ["O", 0.0895, 0.5714, 0.7555], ["O", 0.9788, 0.3112, 0.8122], ["O", 0.5573, 0.7162, 0.8167], ["O", 0.49, 0.823, 0.225], ["N", 0.2359, 0.4978, 0.5773], ["Ga", 0.1814, 0.1384, 0.5636], ["O", 0.7518, 0.9817, 0.8341], ["N", 0.6262, 0.3102, 0.5077], ["Ga", 0.0655, 0.1852, 0.6579], ["O", 0.9275, 0.6574, 0.7497], ["Ga", 0.925, 0.7591, 0.802], ["Ga", 0.405, 0.2877, 0.6203], ["O", 0.5057, 0.0096, 0.5291], ["O", 0.8823, 0.7492, 0.6042], ["O", 0.8837, 0.9052, 0.2901], ["O", 0.5343, 0.2793, 0.7776], ["O", 0.8505, 0.1063, 0.748], ["O", 0.4252, 0.3514, 0.435], ["O", 0.872, 0.9884, 0.5668], ["O", 0.3244, 0.3419, 0.7897], ["Ga", 0.5725, 0.622, 0.6105], ["O", 0.1039, 0.2305, 0.5879], ["O", 0.7048, 0.3565, 0.3902], ["O", 0.6551, 0.138, 0.7987], ["Ga", 0.8127, 0.156, 0.8177], ["O", 0.5228, 0.8866, 0.743], ["O", 0.0793, 0.989, 0.5304], ["Ga", 0.9293, 0.9702, 0.5036], ["O", 0.5678, 0.3302, 0.8716], ["O", 0.2923, 0.1085, 0.8573], ["Ga", 0.8024, 0.6422, 0.5367], ["O", 0.2608, 0.8757, 0.3757], ["Ga", 0.4535, 0.2669, 0.4907], ["Ga", 0.9393, 0.8078, 0.3261], ["Ga", 0.3237, 0.4053, 0.7174], ["Ga", 0.2455, 0.9134, 0.7739], ["O", 0.4322, 0.1179, 0.4526], ["O", 0.975, 0.6069, 0.6562], ["Ga", 0.2659, 0.9961, 0.4235], ["O", 0.4847, 0.5061, 0.8635], ["Ga", 0.077, 0.6912, 0.7128], ["Ga", 0.8077, 0.1086, 0.5848], ["O", 0.1005, 0.3615, 0.3042], ["Ga", 0.9023, 0.9008, 0.6156], ["O", 0.6088, 0.2009, 0.2438], ["Ga", 0.599, 0.4723, 0.7089], ["O", 0.9049, 0.1745, 0.6447], ["Ga", 0.5274, 0.8831, 0.5664], ["O", 0.7905, 0.2258, 0.3261], ["Ga", 0.9532, 0.282, 0.3426], ["Ga", 0.6481, 0.7396, 0.4868], ["O", 0.0604, 0.5584, 0.8662], ["O", 0.164, 0.5773, 0.4664], ["O", 0.3524, 0.5422, 0.2768], ["O", 0.789, 0.2539, 0.8738], ["O", 0.4646, 0.884, 0.4272], ["O", 0.0956, 0.8798, 0.8131], ["O", 0.2402, 0.5117, 0.7982], ["Ga", 0.1403, 0.4284, 0.4368], ["O", 0.3735, 0.7364, 0.3298], ["O", 0.5023, 0.5035, 0.353], ["O", 0.3257, 0.6568, 0.875], ["O", 0.7377, 0.4539, 0.6939], ["Ga", 0.2836, 0.6034, 0.5172], ["Ga", 0.8876, 0.7308, 0.4319], ["O", 0.3953, 0.5444, 0.4924], ["O", 0.2187, 0.677, 0.6446], ["Ga", 0.6396, 0.6597, 0.3601], ["N", 0.1384, 0.2944, 0.7182], ["Ga", 0.6437, 0.6295, 0.8319], ["Ga", 0.0683, 0.584, 0.6046], ["O", 0.6733, 0.9592, 0.6083], ["Ga", 0.8158, 0.592, 0.6444], ["Ga", 0.7944, 0.3693, 0.5559], ["Ga", 0.7324, 0.425, 0.4538], ["Ga", 0.8672, 0.9687, 0.7242], ["Ga", 0.5476, 0.0456, 0.7471], ["O", 0.2733, 0.4754, 0.3915], ["O", 0.7971, 0.6864, 0.3633], ["O", 0.9725, 0.9383, 0.8954], ["O", 0.6196, 0.7474, 0.3044], ["O", 0.897, 0.2184, 0.5305], ["Ga", 0.1233, 0.009, 0.8609], ["Ga", 0.3633, 0.2407, 0.3765], ["O", 0.8017, 0.6855, 0.8514], ["Ga", 0.1143, 0.8439, 0.5398], ["O", 0.56, 0.037, 0.3399], ["O", 0.2303, 0.891, 0.4824], ["Ga", 0.861, 0.4766, 0.741], ["O", 0.1919, 0.9095, 0.6024], ["Ga", 0.234, 0.5339, 0.3286], ["Ga", 0.1522, 0.9935, 0.6774], ["Ga", 0.562, 0.1105, 0.6278], ["O", 0.0606, 0.1043, 0.8222], ["Ga", 0.9228, 0.4024, 0.8506], ["O", 0.3758, 0.7697, 0.5315], ["Ga", 0.8252, 0.2045, 0.6981], ["O", 0.283, 0.808, 0.808], ["Ga", 0.6379, 0.8611, 0.7796], ["Ga", 0.3895, 0.5715, 0.8351], ["Ga", 0.418, 0.4365, 0.2913], ["O", 0.4728, 0.2096, 0.3402], ["O", 0.0066, 0.6739, 0.4175], ["O", 0.8102, 0.4272, 0.8087], ["O", 0.969, 0.4196, 0.5848], ["O", 0.2227, 0.142, 0.6353], ["O", 0.5953, 0.519, 0.7763], ["O", 0.4464, 0.4628, 0.5986], ["Ga", 0.11, 0.7114, 0.3576], ["O", 0.4974, 0.7233, 0.621], ["Ga", 0.0643, 0.3477, 0.5573], ["O", 0.0723, 0.1065, 0.2513], ["O", 0.2305, 0.1024, 0.7382], ["N", 0.1849, 0.8633, 0.7033], ["O", 0.5718, 0.6705, 0.424], ["O", 0.7488, 0.5815, 0.4658], ["O", 0.8806, 0.4491, 0.49], ["O", 0.9371, 0.0835, 0.4547], ["O", 0.9859, 0.8962, 0.3908], ["O", 0.7828, 0.5099, 0.5798], ["Ga", 0.3192, 0.5985, 0.6367], ["O", 0.4681, 0.1829, 0.6462], ["N", 0.9916, 0.9991, 0.6734], ["Ga", 0.7402, 0.9175, 0.3061], ["O", 0.6645, 0.671, 0.5483], ["O", 0.7194, 0.0087, 0.257], ["N", 0.3442, 0.2624, 0.5447], ["Ga", 0.6573, 0.2799, 0.8261], ["O", 0.654, 0.1324, 0.6912], ["O", 0.9771, 0.324, 0.4133], ["Ga", 0.4125, 0.8877, 0.3587], ["Ga", 0.2859, 0.8595, 0.6435], ["Ga", 0.4641, 0.7167, 0.2776], ["O", 0.9193, 0.3683, 0.7172], ["Ga", 0.6392, 0.9497, 0.4337], ["N", 0.4597, 0.9278, 0.6335], ["H", 0.9543, 0.9805, 0.2715], ["H", 0.012, 0.6964, 0.2732], ["H", 0.5776, 0.8906, 0.2267], ["H", 0.1346, 0.0983, 0.2314], ["H", 0.3376, 0.1182, 0.8895], ["H", 0.6065, 0.3852, 0.9014], ["H", 0.3852, 0.7441, 0.8821], ["H", 0.0965, 0.5601, 0.9006]]}, "definitions": "The barrier for holes is the channel's valence edge less the insulator's, and that for electrons is the insulator's conduction edge less the channel's. By our own rule, the glass's valence edge passes over one filled level for every 20 anions, which in oxides usually puts it 0.2 to 0.7 eV under the highest, and with nitrogen can put it further. Its conduction edge passes over up to as many empty levels that are spread over fewer than ten atoms.", "run_times": ["r²SCAN and HSE06 on the channel in our DFT code, 2 runs (3 to 12 atoms): 17 to 235 s each on 16 vCPUs (AMD EPYC, Intel Xeon).", "melt, quench and vibrations of the glass with PET-MAD, 6 runs (124 atoms): 2,705 to 3,780 s each on 4 vCPUs (AMD EPYC).", "r²SCAN relaxation of the glass in our DFT code, 6 runs (124 atoms): 162 to 2,187 s each on 16 vCPUs (AMD EPYC, Intel Xeon).", "levels of the glass in our DFT code, once with HSE06 and twice with dielectric-dependent PBE0, 6 runs (124 atoms): 413 to 1,172 s each on 16 vCPUs (AMD EPYC, Intel Xeon).", "melt and quench of the film with PET-MAD, 16 runs (182 atoms): 3,112 to 6,368 s each on 4 vCPUs (AMD EPYC).", "relaxation of the sheet on the film with PET-MAD and D3, 16 runs (218 atoms): 325 to 1,156 s each on 4 vCPUs (AMD EPYC, Intel Xeon).", "r²SCAN+rVV10 relaxation of the stack in our DFT code, 16 runs (218 atoms): 138 to 274 s each on 16 vCPUs (AMD EPYC, Intel Xeon)."]}